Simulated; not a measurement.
{"formula": "MnZn6", "space_group": "Fm-3m", "property": "Bader charges", "method": {"name": "r²SCAN, with Bader's analysis of the density", "program": "our DFT code", "known_error": "In our tests on over 100 crystals, our DFT code's and VASP's mean charges of an element differed by 0.01 e in the median, and by about 0.3 e at most, in perchlorates, where our DFT code's match a calculation with all the electrons."}, "notes": ["A Bader charge is not an oxidation state: in a salt it's usually smaller, and in an alloy it also counts how the atoms share the space.", "Our own script averages the atoms' charges, and gives any maximum of the density on a bond between two like atoms of a non-metal or metalloid to those atoms.", "Electrons between the atoms, as in an electride, count as an atom's unless the density has a maximum there.", "The remaining notes are on the crystal's structure and ground state.", "r²SCAN can give a metal moments that are too large, or that the real one lacks, and can choose the wrong order."], "caution": "The crystal's structure or ground state is in some doubt; see the notes after the results.", "values": {"mean_charges_e": {"Mn": 0.3, "Zn": -0.05}, "mean_basin_volumes_Å3": {"Mn": 12.7, "Zn": 15.4}}, "structure": {"cell": {"a": 7.492}, "sites": [["Mn", "4a", 0, 0, 0], ["Zn", "24d", 0, 0.25, 0.25]], "relaxed_in": "r²SCAN", "starting_structure": "a calculated one, made by putting other elements into a structure from the Materials Project or the Crystallography Open Database and relaxing it with the learned potential PET-OMat"}, "ground_state": {"method": "r²SCAN", "program": "our DFT code", "energy_above_hull_meV_per_atom": 19, "magnetic_order": "antiferromagnetic"}, "notes_on_the_results": {"notes": ["The remaining notes are on the crystal's structure and ground state.", "In its magnetic order, a distortion strains the crystal by up to 2.6%, which is averaged out in the structure that is given."]}, "run_times": {"this_property": ["Our DFT code, r²SCAN single point with Bader charges (14 atoms, 567 k-points, spin-polarised): 25 s on 16 vCPUs (AMD EPYC)."]}}